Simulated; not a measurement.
{"formula": "BaMg3Pt2", "space_group": "C2/m", "property": "electric field gradients and quadrupole couplings", "method": {"name": "r²SCAN", "program": "dft", "known_error": "These runs use's own PAW data, which differ from the ground state's."}, "notes": ["The gradients are for atoms at rest. Vzz is the tensor's principal value of largest size. A coupling is the size of eQVzz/h, for the isotope's tabulated quadrupole moment Q (Stone, IAEA, INDC(NDS)-0833, 2021). A site's number counts its element's sites in the structure's order.", "Spin–orbit coupling is left out, which can move the gradients at and beside Pt. In our tests it moved some heavy elements' by next to nothing, and Bi's in Bi₂Se₃ by over half."], "caution": "Some of these results are doubtful; see the notes after them.", "values": {"sites": {"Ba1": {"Vzz_1e21_V_per_m2": 4.22, "asymmetry": 0.99, "isotope": "137Ba", "quadrupole_coupling_size_MHz": 24.1, "highest_NQR_line_MHz": 13.9}, "Ba2": {"Vzz_1e21_V_per_m2": 1.21, "asymmetry": 0.06, "isotope": "137Ba", "quadrupole_coupling_size_MHz": 6.89, "highest_NQR_line_MHz": 3.45}, "Mg1": {"Vzz_1e21_V_per_m2": -2.95, "asymmetry": 0.43, "isotope": "25Mg", "quadrupole_coupling_size_MHz": 14.2, "highest_NQR_line_MHz": 4.12}, "Mg2": {"Vzz_1e21_V_per_m2": 2.35, "asymmetry": 0.84, "isotope": "25Mg", "quadrupole_coupling_size_MHz": 11.3, "highest_NQR_line_MHz": 3.07}, "Mg3": {"Vzz_1e21_V_per_m2": -1.28, "asymmetry": 0.36, "isotope": "25Mg", "quadrupole_coupling_size_MHz": 6.14, "highest_NQR_line_MHz": 1.8}, "Mg4": {"Vzz_1e21_V_per_m2": 0.57, "asymmetry": 0.24, "isotope": "25Mg", "quadrupole_coupling_size_MHz": 2.76, "highest_NQR_line_MHz": 0.818}, "Mg5": {"Vzz_1e21_V_per_m2": 1.4, "asymmetry": 0.83, "isotope": "25Mg", "quadrupole_coupling_size_MHz": 6.72, "highest_NQR_line_MHz": 1.83}, "Pt1": {"Vzz_1e21_V_per_m2": 13.0, "asymmetry": 0.55, "Vzz_axis": "at 76° to its shortest bond (to Mg)"}, "Pt2": {"Vzz_1e21_V_per_m2": -13.0, "asymmetry": 0.26, "Vzz_axis": "towards a neighbouring Mg"}, "Pt3": {"Vzz_1e21_V_per_m2": -21.6, "asymmetry": 0.06, "Vzz_axis": "towards a neighbouring Mg"}}}, "structure": {"cell": {"a": 17.83, "b": 4.338, "c": 10.979, "beta": 105.61}, "sites": [["Ba", "2a", 0, 0, 0], ["Ba", "4i", 0.1558, 0, 0.711], ["Mg", "2d", 0, 0.5, 0.5], ["Mg", "4i", 0.0506, 0, 0.3422], ["Mg", "4i", 0.2185, 0, 0.4028], ["Mg", "4i", 0.321, 0, 0.0248], ["Mg", "4i", 0.3692, 0, 0.7842], ["Pt", "4i", 0.1958, 0, 0.1384], ["Pt", "4i", 0.3638, 0, 0.5473], ["Pt", "4i", 0.4733, 0, 0.2245]], "relaxed_in": "r²SCAN", "starting_structure": "a calculated one from the Alexandria database"}, "ground_state": {"method": "r²SCAN", "program": "dft", "energy_above_hull_meV_per_atom": 28, "magnetic_order": "none"}, "notes_on_the_results": {"notes": ["By Löwdin's projections in the DFT code, Pt1's d orbitals hold 9.46 electrons, and dxy + dx²−y² − (dxz + dyz)/2 − dz² is 0.00, with z along the axis of Vzz; Pt2's d orbitals hold 9.49 electrons, and dxy + dx²−y² − (dxz + dyz)/2 − dz² is +0.01, with z along the axis of Vzz; Pt3's d orbitals hold 9.40 electrons, and dxy + dx²−y² − (dxz + dyz)/2 − dz² is 0.00, with z along the axis of Vzz. These counts move charge from anions to cations, so they compare only between sites with like neighbours, and to about 0.03 electron. A positive imbalance makes Vzz more positive, but uneven p orbitals, which aren't counted, often outweigh it.", "The gradient at Pt1, Pt2 and Pt3 is what is left of large parts that cancel.", "At Ba1, Ba2, Mg1, Mg2, Mg3, Mg4 and Mg5, a coarser mesh of k-points may change the gradient by up to a quarter, or by 0.04 × 10²¹ V/m² where it is small.", "We haven't compared a gradient at Pt1, Pt2 and Pt3 with measurement, so the known error doesn't cover it.", "Where the asymmetry is near 1, Vzz's sign and axis say little."]}, "run_times": {"this_property": ["r²SCAN single point with electric field gradients (18 atoms, 480 k-points): 1.9 min on 16 vCPUs (Intel Xeon).", "r²SCAN single point with electric field gradients on a coarser k-mesh as a check (18 atoms, 240 k-points): 4.1 min on 4 vCPUs (Intel Xeon).", "r²SCAN single point (18 atoms, 240 k-points): 21 s on 16 vCPUs (AMD EPYC).", "Together these used 53 vCPU-minutes."]}}